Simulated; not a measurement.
{"formula": "Rb5LaO4", "space_group": "Pmmn", "property": "refractive index and optical absorption", "method": {"name": "r²SCAN+rVV10 by independent particles, moved to HSE06's gap, without excitons, local fields, phonons or spin–orbit coupling", "program": "dft", "known_error": "In our tests on 54 crystals with direct gaps over 1.2 eV, it missed the refractive index measured below the gap by 3% on average, while Abbe numbers were about a quarter too high, and absorption near the edge was often only half the measured."}, "notes": ["r²SCAN+rVV10 misplaces the f levels of La, so the transitions from or to them are unreliable.", "The onsets share the error of HSE06's gap. In our tests on 150 semiconductors to which it gave 1 to 4 eV, HSE06 missed the measured gap by 0.3 eV on average, and was up to about 1 eV too narrow in ionic ones.", "The remaining notes are on the crystal's structure and ground state.", "The gap in r²SCAN+rVV10 is typically 20 to 30% too narrow, by our tests."], "caution": "The crystal's structure or ground state is in some doubt; see the notes after the results.", "structure": {"origin_choice": 2, "cell": {"a": 8.673, "b": 9.064, "c": 6.566}, "sites": [["Rb", "2a", 0.25, 0.25, 0.1794], ["Rb", "8g", 0.0127, 0.5603, 0.2578], ["La", "2b", 0.25, 0.75, 0.784], ["O", "4e", 0.25, 0.5352, 0.9721], ["O", "4f", 0.5256, 0.25, 0.398]], "relaxed_in": "r²SCAN+rVV10", "starting_structure": "a guess, made by putting other elements into another crystal's structure, and relaxing or resizing it with learned potentials"}, "values": {"refractive_index_at_long_wavelengths": 1.72, "electronic_permittivity": 2.95, "refractive_index_at_589_nm": 1.76, "refractive_index_at_589_nm_by_polarisation": {"along a": 1.77, "along b": 1.77, "along c": 1.75}, "birefringence_at_long_wavelengths": 0.021, "birefringence_at_589_nm": 0.024, "abbe_number": 23, "onset_of_direct_absorption_at_1_per_μm_eV": 3.82, "onset_above_band_gap_eV": 1.02, "onset_of_direct_absorption_at_10_per_μm_eV": 4.43, "direct_absorption_at_589_nm_per_μm": 0, "efficiency_of_an_ideal_solar_cell_0.5_μm_thick_by_direct_absorption_percent": 1.1}, "ground_state": {"method": "r²SCAN+rVV10", "program": "dft", "energy_above_hull_meV_per_atom": 28, "magnetic_order": "none"}, "notes_on_the_results": {"notes": ["Every transition is moved up by 1.03 eV, which makes the least direct gap 2.80 eV, as in HSE06. That is also its band gap.", "The transition across r²SCAN+rVV10's least direct gap, at Γ, is forbidden or nearly so: its Kane energy 2|p|²/m is under 0.01 eV. The first transition at that point whose mean Kane energy is 1 eV or more lies 1.34 eV higher.", "Direct absorption that is under 1 per μm, but can still matter in a thick piece, begins at the least direct gap of 2.80 eV.", "Some polarisation reaches 1 per μm at 3.61 eV, and at 3.95 eV all of them do, a spread of 0.34 eV. By axis, it is first reached at 3.86 eV along a, 3.95 eV along b and 3.61 eV along c.", "Up to 10 eV, the mean ε₂, smoothed by 0.1 eV, has peaks of 3.1 at 6.1 eV and 2.6 at 7.9 eV.", "Sunlight (AM1.5G) offers 3.1 mA/cm² above the band gap of 2.80 eV, of which a film 500 nm thick on a mirror, with no reflection at its front, absorbs 0.5. With only the radiative loss of a perfect absorber with that gap, a film's efficiency would be 1.1%.", "The remaining notes are on the crystal's structure and ground state.", "Learned potentials relaxed some other structures of this formula and put them higher, and DFT didn't calculate them, so one may still be lower."]}, "run_times": {"this_property": ["HSE06 single point with band energies (20 atoms, 24 k-points, bands at 4 k-points): 23 s on 32 vCPUs (Intel Xeon).", "r²SCAN+rVV10 single point with independent-particle optics (20 atoms, 54 k-points, 198 bands, k·p interpolation between the k-points): 3.3 min on 4 vCPUs (Intel Xeon).", "r²SCAN+rVV10 single point with independent-particle optics (20 atoms, 54 k-points, 1 k-point for the optics, 60 empty bands): 28 s on 16 vCPUs (Intel Xeon).", "Together these used 33 vCPU-minutes."]}}